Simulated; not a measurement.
{"formula": "V3AsO9", "space_group": "Cc", "property": "elastic stiffness", "method": {"name": "r²SCAN, from the stresses under strains of about 1% with the atoms relaxed, at 0 K", "program": "dft", "known_error": "In our tests of r²SCAN on semiconductors and insulators without moments, the bulk modulus was typically 6% from the measured one (167 crystals), and the shear modulus 4%, mostly too high (57)."}, "notes": ["The constants are the independent ones, in Voigt's notation, with x along a and y in the plane of a and b.", "The first three moduli are a polycrystal's, as Hill's means of Reuss's and Voigt's bounds, and they give the sound speeds and the Debye temperature. The hydrostatic bulk modulus is a single crystal's, in the limit of zero pressure. The minimum conductivity is Cahill's estimate of what vibrations alone would carry in the same solid fully disordered, at high temperature, and isn't the crystal's.", "An elastically stable crystal can still have unstable vibrations.", "The remaining notes are on the crystal's structure and ground state.", "In our tests on thirteen oxides of pentavalent V, the gap in r²SCAN was from 13% narrower than the measured one to 30% wider, and more often wider."], "structure": {"cell": {"a": 14.827, "b": 7.37, "c": 10.462, "beta": 124.42}, "sites": [["V", "4a", 0, 0.0441, 0], ["V", "4a", 0.075, 0.4534, 0.9182], ["V", "4a", 0.365, 0.1642, 0.5755], ["As", "4a", 0.2106, 0.2474, 0.7049], ["O", "4a", 0.0429, 0.2301, 0.9417], ["O", "4a", 0.1142, 0.0678, 0.6536], ["O", "4a", 0.1077, 0.4102, 0.5754], ["O", "4a", 0.1779, 0.4449, 0.9091], ["O", "4a", 0.2447, 0.183, 0.5711], ["O", "4a", 0.3375, 0.045, 0.4313], ["O", "4a", 0.4296, 0.411, 0.8568], ["O", "4a", 0.4184, 0.3726, 0.5616], ["O", "4a", 0.4647, 0.0468, 0.7438]], "relaxed_in": "r²SCAN", "starting_structure": "a calculated one from the Alexandria database"}, "values": {"bulk_modulus_GPa": 9.5, "shear_modulus_GPa": 7.5, "young_modulus_GPa": 17.9, "poisson_ratio": 0.19, "elastically_stable": true, "elastic_constants_GPa": {"C11": 28.6, "C12": 8.5, "C13": 2.8, "C22": 27.0, "C23": 3.2, "C33": 11.4, "C44": 5.0, "C55": 9.9, "C66": 9.9, "C15": 0.8, "C25": 3.7, "C35": -0.8, "C46": 3.1}, "density_g_per_cm3": 2.62, "hydrostatic_bulk_modulus_GPa": 8.4, "bulk_modulus_bounds_GPa": [8.4, 10.7], "shear_modulus_bounds_GPa": [6.6, 8.5], "universal_anisotropy_index": 1.6, "bulk_over_shear_modulus": 1.27, "young_moduli_along_x_y_z_GPa": [25.6, 22.6, 10.7], "linear_compressibilities_along_x_y_z_per_TPa": [21.1, 21.9, 76.1], "longitudinal_sound_speed_km_per_s": 2.74, "transverse_sound_speed_km_per_s": 1.7, "mean_sound_speed_km_per_s": 1.87, "debye_temperature_K": 212, "minimum_lattice_thermal_conductivity_W_per_m_K": 0.49}, "ground_state": {"method": "r²SCAN", "program": "dft", "energy_above_hull_meV_per_atom": 29, "magnetic_order": "none"}, "run_times": {"this_property": ["r²SCAN relaxation in a fixed cell for the elastic constants, 9 runs (26 atoms, 45 k-points): from 21 s (3 steps) to 98 s (7 steps) on 16 vCPUs (Intel Xeon), summing to 8.7 min."]}}